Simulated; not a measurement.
{"formula": "La2Fe7", "space_group": "R-3m", "property": "relaxed structure and formation energy", "method": {"name": "r²SCAN", "program": "dft", "known_error": "On magnetic metals in our tests, it missed measured formation enthalpies by 0.08 eV per atom and volumes by 2% on average. Its competing phases and elements may have used any of our builds. Put on one zero, their energies agreed within 0.13 meV per atom in nine of ten, but about one magnetic run in fifty ended in another state."}, "notes": ["A learned potential took the relaxation's first steps, and DFT finished it. No distortion of lower symmetry was looked for, except any that an order of spins or orbitals brings, so the crystal may be unstable against one.", "The hull is built from a list of measured and predicted phases of these elements, in the same method. Most of those were relaxed by a learned potential and then loosely by DFT, which in a few left the potential's cell as it was.", "In our tests the cohesive energies of 22 transition metals missed by 0.4 eV per atom on average, and a compound carries its elements' errors in proportion.", "The states at the Fermi level are averaged over about 0.1 eV.", "A label such as La1 counts that element's sites, in the structure's order.", "r²SCAN puts the magnetic metals Cr, Fe and Co too low in energy beside many of their compounds, so one that has been made can seem unstable, most of all where that element is among its competing phases. In our tests, the formation energies of CoSb, Co₂P, Zr₂Co, HfCo₂, FeGe, FeSi and Cr₃Si lay about 0.1 to 0.2 eV per atom above measured ones, but those of Pt's alloys with Cr or Fe (CrPt₃, FePt, FePt₃ and Fe₃Pt) lay about as far below.", "r²SCAN can give a metal moments that are too large, or that the real one lacks, and can choose the wrong order."], "values": {"formation_energy_eV_per_atom": 0.144, "energy_above_hull_meV_per_atom": 144, "cohesive_energy_eV_per_atom": 4.36, "band_gap_eV": 0.0, "states_at_fermi_level_per_eV_per_atom": 0.77, "unenhanced_sommerfeld_coefficient_mJ_per_K2_per_mol_of_atoms": 1.81, "density_g_per_cm3": 7.48, "volume_Å3_per_atom": 16.49, "magnetic_order": "ferromagnetic", "kind_of_order_is_decided_in_this_method": true, "net_moment_μB_per_formula_unit": 16.4, "dimensions_of_bonding": 3, "is_polar": false, "nearest_neighbours_Å": {"Fe–Fe": 2.49, "La–Fe": 3.03}, "neighbours": {"La1": "12 Fe (6 at 3.03, 3 at 3.11 and 3 at 3.26 Å) and 4 La (3 at 3.32 and 1 at 3.61 Å)", "La2": "18 Fe (6 at 3.04, 6 at 3.25 and 6 at 3.37 Å) and 2 La at 3.61 and 3.82 Å", "Fe1": "6 Fe at 2.64 Å and 6 La at 3.11 Å [icosahedron]", "Fe2 and Fe3": "9 Fe (6 at 2.49 to 2.54 and 3 at 3.04 Å) and 3 La at 3.04 Å", "Fe4": "8 Fe (2 at 2.52, 2 at 2.54 and 4 at 2.63 Å) and 4 La at 3.25 Å [icosahedron]", "Fe5": "7 Fe at 2.49 to 2.69 Å and 5 La (2 at 3.03, 1 at 3.26 and 2 at 3.37 Å) [icosahedron]"}, "lowest_mixture_of_other_formulas": [{"formula": "Fe", "share_of_atoms": 0.778}, {"formula": "La", "share_of_atoms": 0.222}], "energy_above_that_mixture_meV_per_atom": 144}, "structure": {"cell": {"a": 5.257, "c": 37.2}, "sites": [["La", "6c", 0, 0, 0.3515], ["La", "6c", 0, 0, 0.4487], ["Fe", "3a", 0, 0, 0], ["Fe", "6c", 0, 0, 0.1127], ["Fe", "6c", 0, 0, 0.2214], ["Fe", "9d", 0.5, 0, 0.5], ["Fe", "18h", 0.1628, 0.8372, 0.9412]], "relaxed_in": "r²SCAN", "before_relaxation": {"source": "a guess, made by putting other elements into another crystal's structure, and relaxing or resizing it with learned potentials", "space_group": "R-3m", "cell": {"a": 5.267, "c": 37.176}, "sites": [["La", "6c", 0, 0, 0.3515], ["La", "6c", 0, 0, 0.4481], ["Fe", "3a", 0, 0, 0], ["Fe", "6c", 0, 0, 0.1129], ["Fe", "6c", 0, 0, 0.2208], ["Fe", "9d", 0.5, 0, 0.5], ["Fe", "18h", 0.1638, 0.8362, 0.9412]]}}, "notes_on_the_results": {"notes": ["The formation energy is relative to double hcp La and ferromagnetic bcc Fe.", "Another structure of this formula, one built by analogy with a form of La₂Ni₇, in space group P6_3/mmc, is level with the crystal, and has nearly the same volume.", "The relaxed crystal is itself among the listed phases, one built by analogy with a form of La₂Ni₇."]}, "run_times": {"relaxation_and_ground_state": ["The learned potential PET-OMat, first guess at the structure, which DFT may not use (18 atoms): 8 s on 4 vCPUs (Intel Xeon).", "r²SCAN single point (18 atoms, 49 k-points, spin-polarised): 64 s on 4 vCPUs (Intel Xeon).", "r²SCAN single point, 2 runs (18 atoms, 200 k-points, spin-polarised, light settings): 38 to 95 s each on 16 vCPUs (Intel Xeon).", "r²SCAN relaxation, 5 runs (spin-polarised): from 24 s (18 atoms, 144 k-points, 6 steps) to 3.5 min (36 atoms, 100 k-points, 8 steps) on 16 vCPUs (Intel Xeon), summing to 7.8 min.", "r²SCAN single point (18 atoms, 200 k-points, light settings): 21 s on 4 vCPUs (Intel Xeon).", "r²SCAN single point, 22 runs (spin-polarised): from 13 s (18 atoms, 200 k-points, light settings) to 2.0 min (36 atoms, 196 k-points) on 16 vCPUs (Intel Xeon), summing to 12 min.", "r²SCAN single point with band energies (18 atoms, 392 k-points, bands at 88 k-points, spin-polarised): 57 s on 16 vCPUs (Intel Xeon).", "Together these used 6.3 vCPU-hours."]}}